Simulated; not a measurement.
{"formula": "SnGeO4", "space_group": "I4_1md", "property": "point defect", "of": {"defect": "Sb on Sn's site"}, "method": {"name": "HSE06 supercell at one k-point, with the atoms held where r²SCAN left them after a search in PBEsol, and corrected for its size", "program": "VASP 6.6.1, with our DFT code for the band gap and the permittivities, and pydefect 0.10.1 for the correction"}, "notes": ["Charges from +1 to −1 were calculated, in a supercell of 96 atoms whose images lie 11.0 Å apart. There, at one mean-value k-point, away from Γ, VASP relaxed ten defect structures with PBEsol, and then, with r²SCAN, the best at each charge that the defect held. A relaxation stops, often at its first step in the second functional, once it is predicted to gain under 4 meV more in the first or 8 meV in the second, and that gain is counted. One that runs out of steps may have up to 50 meV left. The size correction (after Kumagai and Oba) uses a static permittivity of 10.1 to 17.8 by axis.", "Only the nearest neighbours are listed, so longer bonds may be left out.", "The remaining notes are on the crystal's structure and ground state.", "The gap of an oxide of Zn, Cd, In or tetravalent Sn in r²SCAN is often half the real one."], "caution": "Some of these results are doubtful; see the notes after them.", "values": {"host_band_gap_eV": 3.06, "stable_charges": [1, 0], "transition_levels": [{"charges": "+1/0", "above_valence_band_eV": 3.04, "below_conduction_band_eV": 0.01, "kind": "shallow donor"}]}, "structure": {"cell": {"a": 6.506, "c": 6.074}, "sites": [["Sn", "4a", 0, 0, 0], ["Ge", "4a", 0, 0, 0.497], ["O", "8b", 0, 0.1902, 0.2671], ["O", "8b", 0, 0.1944, 0.7327]], "relaxed_in": "r²SCAN", "starting_structure": "a calculated one from the Alexandria database"}, "ground_state": {"method": "r²SCAN", "program": "our DFT code", "energy_above_hull_meV_per_atom": 50, "magnetic_order": "none"}, "notes_on_the_results": {"notes": ["VASP then ran HSE06 on two of the defect's structures and on the perfect cell, with the atoms held. Those are the states that were stable in r²SCAN or might become so, and the hybrid hasn't tested any other charge. The valence-band top is the perfect cell's highest level, moved by r²SCAN's step from its k-point to the true top, and the gap of 3.1 eV is HSE06's by our DFT code. These values leave out spin–orbit coupling, which hardly changes the ground state's gap.", "As the Fermi level rises through the gap, the defect's charge goes from +1 to 0. (+1/0) is shallow: no deeper state of its electron was found, and a hydrogen-like model with a calculated band mass of 0.24 free-electron masses binds it by roughly 0.015 eV. No negative state was found to be stable in the gap.", "Counting from the valence-band top, the study from r²SCAN's energies, in the same gap, has (+1/0) shallow, about 0.015 eV from the conduction-band bottom by a hydrogen-like model.", "At a charge of +1, it has 6 O at 1.96 to 2.00 Å, where Sn had 6 O at 2.02 to 2.06 Å.", "In HSE06 some of the charge is in a band at a charge of 0, so that state is left out.", "At a charge of −1 the extra electrons spread widely from each of the search's usual starting structures that settled in PBEsol, whose conduction band lies too low. So four distorted starting structures were relaxed again at a k-point where that band lies 0.91 eV higher. None gave a settled structure with those electrons localised in the gap. A DX centre isn't ruled out.", "These further numbers aren't settled. A state at a charge of 0 isn't counted, since some of the charge is in a band. If it is counted, then by HSE06's own states, at +1 and 0, (+1/0) lies 0.68 eV inside the conduction band. The energy of so spread an electron depends on the cell. At its one k-point, the perfect crystal's lowest empty level lies 1.02 eV above the conduction-band bottom, and the electron gains up to 0.13 eV by exchange with itself.", "A shallow level's depth isn't the hybrid's own, since the model takes its mass and permittivity from the study in r²SCAN. HSE06 often makes so wide a gap too narrow, by a few tenths of an eV or, in the widest, by over 2 eV, so levels may lie further from one edge or both than is given, and one just inside the true gap may be missed."], "on_the_method": {"known_error": "Twenty donors' levels were 0.13 eV from measured ones on average, but the eight deeper than 0.1 eV were 0.3 off and the worst 1.2."}}, "run_times": {"this_property": ["Our DFT code, r²SCAN single point (12 atoms, 4×4×4 k-mesh): 8 s on 4 vCPUs (AMD EPYC).", "Our DFT code, HSE06 single point (12 atoms, 4×4×4 k-mesh): 16 s on 16 vCPUs (AMD EPYC).", "Our DFT code, r²SCAN single point with band energies (12 atoms, 192 k-points, bands at 4 k-points): 11 s on 4 vCPUs (AMD EPYC).", "Our DFT code, r²SCAN DFPT Γ-point phonons, permittivity and Born charges with their ground state (12 atoms, 5×5×5 k-mesh, further k-points of its own for the field's response): 35 s on 16 vCPUs (AMD EPYC).", "pydefect, finite-size charge corrections, 14 runs: 2 s each on 4 vCPUs (Intel Xeon), summing to 28 s.", "Its runs, timed or not, include those on the perfect crystal, and the semilocal search for the defect's structures."]}}